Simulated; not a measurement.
{"formula": "RbPuV2O8", "space_group": "C2/m", "property": "orbital make-up of the electronic states", "method": {"name": "r²SCAN+U (U = 1 eV on Pu and 1 eV on V), with Löwdin's projections of the states", "program": "dft", "known_error": "We haven't tested it with a U on an f shell, and without a U another choice of orbitals often changes a share by 10 to 60% of itself, and typically moves a centre by 0.1 eV, or by 0.3 for an early metal's d and 0.7 for a metal's p."}, "notes": ["The DFT code projects the states on free atoms' orbitals, made orthogonal by Löwdin's method, and our own script averages over energy, so counts and shares are approximate.", "A shell's centre is the mean energy of the middle 80% of its filled states, over all its element's atoms, and its marks are the means around their 10% and 90% points. Its count includes its share of the bonds, so a formally empty shell has one too.", "What a shell has below the lowest energy that is counted, as in the 2s bands of N, O and F, is left out, so its count can be short.", "Energies are from the valence-band top, and states are counted down to −12 eV, or −17 for Rb 4p. A shell may have gaps between its marks, so its centre is a mean and needn't be a level. Weight in a distant band can pull a mark far out, and the centre too.", "The U lowers the filled states of the shell that it acts on and raises the empty ones, so these figures depend on its size.", "In reality the 5f states of Pu are much changed by spin–orbit coupling and by correlation, which are left out, so their figures are only a rough guide.", "The shares of the highest filled and the lowest empty state are means over any states that are degenerate with them. Those within 0.3 eV can differ, since a flatter band nearby can outweigh that state.", "The rest of the states lies in shells that aren't named, such as most elements' outer s, or in no orbital, as between the atoms. Most metals' empty p shells aren't projected on, so their neighbours' counts and shares take in part of that weight.", "The d shell of Pu is wide enough to take in part of the neighbours' states, so its weight in the filled states can be too high.", "These states are calculated without spin–orbit coupling, which would split Rb 4p.", "The remaining notes are on the crystal's structure and ground state.", "r²SCAN+U can choose the wrong magnetic order, or give one to a crystal that really has none."], "caution": "The crystal's structure or ground state is in some doubt; see the notes after the results.", "structure": {"cell": {"a": 9.208, "b": 5.855, "c": 8.218, "beta": 93.58}, "sites": [["Rb", "2a", 0, 0, 0], ["Pu", "2c", 0, 0, 0.5], ["V", "4i", 0.3698, 0, 0.7088], ["O", "4i", 0.2268, 0, 0.5614], ["O", "4i", 0.3129, 0, 0.8905], ["O", "8j", 0.0265, 0.2519, 0.317]], "relaxed_in": "r²SCAN+U (U = 1 eV on Pu and 1 eV on V)", "starting_structure": "a calculated one from the Alexandria database"}, "values": {"filled_shells": {"Rb 4p": {"electrons_per_atom": 6.0, "centre_eV": -8.32, "lower_mark_eV": -8.4, "upper_mark_eV": -8.3}, "Pu 6d": {"electrons_per_atom": 1.5, "centre_eV": -3.33, "lower_mark_eV": -4.3, "upper_mark_eV": -1.7}, "Pu 5f": {"electrons_per_atom": 4.6, "centre_eV": -1.92, "lower_mark_eV": -3.3, "upper_mark_eV": -0.4}, "V 3d": {"electrons_per_atom": 2.9, "centre_eV": -3.1, "lower_mark_eV": -4.1, "upper_mark_eV": -1.8}, "O 2p": {"electrons_per_atom": 4.7, "centre_eV": -2.2, "lower_mark_eV": -3.9, "upper_mark_eV": -0.7}}, "shares_within_0.3_eV_of_the_valence_band_top_percent": {"O 2p": 69, "Pu 5f": 28, "V 3d": 1, "the rest": 2}, "shares_within_0.3_eV_of_the_conduction_band_bottom_percent": {"Pu 5f": 86, "O 2p": 6, "V 3d": 6, "the rest": 3}, "shares_of_the_highest_filled_state_percent": {"O 2p": 67, "Pu 5f": 29, "V 3d": 2, "the rest": 2}, "shares_of_the_lowest_empty_state_percent": {"Pu 5f": 67, "V 3d": 18, "O 2p": 9, "the rest": 6}, "other_spins_edge_below_the_valence_band_top_eV": 0.45, "other_spins_edge_above_the_conduction_band_bottom_eV": 0.59, "top_and_bottom_have_opposite_spins": false}, "ground_state": {"method": "r²SCAN+U", "program": "dft", "energy_above_hull_meV_per_atom": 48, "magnetic_order": "ferromagnetic", "kind_of_order_is_decided_in_this_method": false}, "notes_on_the_results": {"notes": ["The highest energy at which Rb 4p holds most of the states is −8.26 eV, and the next band begins 3.80 eV above that.", "The remaining notes are on the crystal's structure and ground state.", "The ground state's moments on plutonium are the spins alone, without the orbital moments that spin–orbit coupling brings. The real moments on plutonium, and their order, may be quite different, or they may vanish.", "The magnetic order is undecided, since the lowest states are too close to rank with confidence.", "The electrons with a U may settle in several states, and this is the lowest that a search found in this cell."]}, "run_times": {"this_property": ["r²SCAN+U single point with density of states (12 atoms, 75 k-points, 847-point k-mesh for the density of states, spin-polarised): 29 s on 16 vCPUs (AMD EPYC)."]}}